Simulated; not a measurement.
{"formula": "GaCrS3", "space_group": "C2/c", "property": "effective masses", "method": {"name": "r²SCAN without spin–orbit coupling or phonons, as the bare bands' conductivity masses, averaged over each edge's carriers at 300 K", "program": "The DFT code and BoltzTraP2 26.3.1"}, "notes": ["A carrier's mass is the harmonic mean over directions.", "The distance to the next band is the least at one k-point, among the states within 0.1 eV of the edge.", "The masses are averaged over magnetic domains.", "The moments are held in their order, which a real crystal may have lost at 300 K. Another order, even of nearly the same energy, can halve or double a heavy mass.", "The remaining notes are on the crystal's structure and ground state.", "r²SCAN can choose the wrong magnetic order, or give one to a crystal that really has none."], "caution": "Some of these results are doubtful; see the notes after them.", "values": {"electron_mass_mₑ": 3.0, "electron_masses_by_direction_mₑ": {"at 4° from the normal to the bc plane": 2.2, "along b": 3.0, "at 4° from c": 5.2}, "electron_density_of_states_mass_mₑ": 4.4, "effective_density_of_conduction_states_at_300_K_per_cm3": 2.3e+20, "distance_to_the_next_conduction_band_of_its_spin_eV": 0.0, "hole_mass_mₑ": 2.2, "hole_masses_by_direction_mₑ": {"at 2° from [101]": 1.1, "along b": 3.1, "at 22° from c": 8.9}, "hole_density_of_states_mass_mₑ": 3.2, "effective_density_of_valence_states_at_300_K_per_cm3": 1.5e+20, "distance_to_the_next_valence_band_of_its_spin_eV": 0.04}, "structure": {"cell": {"a": 11.558, "b": 10.629, "c": 6.221, "beta": 100.23}, "sites": [["Ga", "8f", 0.1822, 0.0939, 0.2981], ["Cr", "4e", 0, 0.4107, 0.25], ["Cr", "4e", 0, 0.7571, 0.25], ["S", "8f", 0.1097, 0.4129, 0.6215], ["S", "8f", 0.122, 0.267, 0.1023], ["S", "8f", 0.1273, 0.0899, 0.6276]], "relaxed_in": "r²SCAN", "starting_structure": "a calculated one from the Alexandria database"}, "ground_state": {"method": "r²SCAN", "program": "dft", "energy_above_hull_meV_per_atom": 43, "magnetic_order": "antiferromagnetic"}, "notes_on_the_results": {"notes": ["The magnetic cell is twice as large as the crystal's primitive cell. That folds the bands, so the next band can be the same one, brought from another wavevector.", "The remaining notes are on the crystal's structure and ground state.", "The crystal lies 43 meV per atom above another structure of this formula, one built by analogy with a form of GaCrSe₃, in space group Pnma.", "Without a U, the gap in r²SCAN of a compound with moments on an open d shell can be several times too narrow."], "on_the_method": {"known_error": "We have no test on magnets or on bands as narrow as its electrons', whose masses depend strongly on the functional, and whose real carriers often hop as small polarons."}}, "run_times": {"this_property": ["r²SCAN single point with band energies, 7 runs (40 atoms, 64 k-points, spin-polarised): from 73 s (bands at 42 k-points) to 3.8 min (bands at 160 k-points) on 16 vCPUs (AMD EPYC), summing to 20 min.", "BoltzTraP2, band interpolation and Boltzmann transport (40 atoms, 20 bands, 556 irreducible k-points): 10 s on 4 vCPUs (AMD EPYC).", "Together these used 5.3 vCPU-hours."]}}